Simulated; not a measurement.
{"formula": "Sr2HgUS5", "space_group": "Cmc2_1", "property": "magnetic ground state among collinear orders", "method": {"name": "r²SCAN+rVV10", "program": "dft", "known_error": "On compounds of Ce, Yb and the actinides in our tests, it told rightly whether a magnet has a net moment or is an antiferromagnet in 29 of 41, and gave moments to 30 of 43 that have no magnetic order. Its competing phases and elements may have used any of our builds. Put on one zero, their energies agreed within 0.13 meV per atom in nine of ten, but about one magnetic run in fifty ended in another state."}, "notes": ["The moments are spins alone, and a site's is that within a sphere whose radius is about 0.4 of its atom's shortest bond.", "A label such as S1 counts that element's sites, in the structure's order.", "A partly filled 5f shell has several states in r²SCAN, and a calculation can end in one that is up to 0.1 eV per atom above the lowest, with another gap and another ranking of the magnetic orders.", "The moments on uranium are the spins alone, without the orbital moment, which opposes the spin and is usually as large or larger. The real moments on uranium, and their order, may be quite different, or they may vanish.", "r²SCAN puts the filled 5f levels of uranium too high and the empty ones too low, so the real gap may be much wider than r²SCAN's.", "The ground state leaves out spin–orbit coupling, which may narrow its gap."], "caution": "Some of these results are doubtful; see the notes after them.", "structure": {"cell": {"a": 4.08, "b": 17.399, "c": 12.463}, "sites": [["Sr", "4a", 0, 0.1097, 0], ["Sr", "4a", 0, 0.1266, 0.3749], ["Hg", "4a", 0, 0.463, 0.2341], ["U", "4a", 0, 0.208, 0.6722], ["S", "4a", 0, 0.0564, 0.6196], ["S", "4a", 0, 0.2861, 0.0268], ["S", "4a", 0, 0.3028, 0.3194], ["S", "4a", 0, 0.3597, 0.6825], ["S", "4a", 0, 0.4958, 0.9193]], "relaxed_in": "r²SCAN+rVV10", "starting_structure": "a calculated one from the Alexandria database"}, "values": {"magnetic_order": "ferromagnetic", "kind_of_order_is_decided_in_this_method": false, "net_moment_μB_per_formula_unit": 2.0, "magnetisation_T": 0.11, "site_moments_μB": {"U": 1.89, "S1": -0.04, "S2": -0.04, "S3": -0.04, "S4": -0.04}, "list_of_orders": [{"order": "spins opposed in half of the U–U pairs at 4.08 Å, 1/4 at 6.72 Å and 3/4 at 8.94 Å", "energy_meV_per_magnetic_atom": -2.8}, {"order": "parallel spins", "energy_meV_per_magnetic_atom": 0}, {"order": "spins opposed in none of the U–U pairs at 4.08 Å, half at 6.72 Å and none at 8.94 Å", "energy_meV_per_magnetic_atom": 0.4}, {"order": "spins opposed in none of the U–U pairs at 4.08 Å, none at 6.72 Å and all at 8.94 Å", "energy_meV_per_magnetic_atom": 0.6}, {"order": "spins opposed in all of the U–U pairs at 4.08 Å, half at 6.72 Å and half at 8.94 Å", "energy_meV_per_magnetic_atom": 14.7}]}, "ground_state": {"method": "r²SCAN+rVV10", "program": "dft", "energy_above_hull_meV_per_atom": 25}, "notes_on_the_results": {"notes": ["By their coarse meshes of k-points, the list's energies can be several meV off.", "The magnetic order is undecided, since the lowest states are too close to rank with confidence. One of them has opposed spins and no net moment, and the values are for another.", "This is the lowest state found from nine collinear starts. The list's distances and energies, per U, are from rougher runs with fewer k-points, on the structure relaxed from parallel spins. With the full k-points, and relaxed only where that promised a gain, the best other state (spins opposed in none of the pairs at 4.08 Å, none at 6.72 Å and all at 8.94 Å) lies 0.5 meV per U higher. The list leaves out further states, from +0.9 up.", "Its bands and formation energy have no values with spin–orbit coupling, since the further runs for that didn't find the crystal's gap again, even without the coupling.", "The sizes of their spin moments in μB with the coupling, and in brackets without it, are: U 1.74 (1.90), net 1.87 (2.00) per formula unit."]}}